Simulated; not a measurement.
{"formula": "Pd5Au4Al4", "space_group": "I4/m", "property": "orbital make-up of the electronic states", "method": {"name": "r²SCAN, with Löwdin's projections of the states", "program": "our DFT code", "known_error": "In our tests on 61 crystals, our DFT code and VASP agreed within 0.05 eV on a centre and 1 point on a share nine times in ten, but another choice of orbitals often changes a share by 10 to 60% of itself, and typically moves a centre by 0.1 eV, or by 0.3 for an early metal's d and 0.7 for a metal's p."}, "notes": ["Our DFT code projects the states on free atoms' orbitals, made orthogonal by Löwdin's method, and our own script averages over energy, so counts and shares are approximate.", "A shell's centre is the mean energy of the middle 80% of its filled states, over all its element's atoms, and its marks are the means around their 10% and 90% points. Its count includes its share of the bonds, so a formally empty shell has one too.", "Energies are from the Fermi level, and states are counted down to −12 eV, or −17 for Al 3p. A shell may have gaps between its marks, so its centre is a mean and needn't be a level. Weight in a distant band can pull a mark far out, and the centre too.", "Densities of states are of both spins, and are converged to about 5%, except beside narrow peaks and in dips. Those at the Fermi level are averaged over about 0.1 eV, so beside a steep edge they take in its tail.", "The rest of the states lies in shells that aren't named, such as most elements' outer s, or in no orbital, as between the atoms. Most metals' empty p shells aren't projected on, so their neighbours' counts and shares take in part of that weight.", "These states are calculated without spin–orbit coupling, which would split Au 5d."], "structure": {"cell": {"a": 9.791, "c": 4.144}, "sites": [["Pd", "2a", 0, 0, 0], ["Pd", "8h", 0.316, 0.4071, 0], ["Au", "8h", 0.106, 0.6163, 0], ["Al", "8h", 0.1164, 0.2295, 0]], "relaxed_in": "r²SCAN", "starting_structure": "a calculated one from the Alexandria database"}, "values": {"filled_shells": {"Pd 4d": {"electrons_per_atom": 9.4, "centre_eV": -3.39, "lower_mark_eV": -5.6, "upper_mark_eV": -1.7}, "Au 5d": {"electrons_per_atom": 9.6, "centre_eV": -5.33, "lower_mark_eV": -6.9, "upper_mark_eV": -3.1}, "Al 3p": {"electrons_per_atom": 2.2, "centre_eV": -4.42, "lower_mark_eV": -7.8, "upper_mark_eV": -0.8}}, "states_at_the_fermi_level_per_eV_per_atom": 0.27, "mean_states_per_eV_per_atom_in_ranges_from_the_fermi_level": {"−1.5 to 0 eV": 0.34, "−0.3 to 0 eV": 0.27, "0 to 0.3 eV": 0.3, "0 to 1.5 eV": 0.27}, "shares_at_the_fermi_level_percent": {"Al 3p": 35, "Pd 4d": 29, "Au 5d": 8, "the rest": 27}, "states_at_the_fermi_level_per_eV_per_atom_of_its_element": {"Pd 4d": 0.21, "Au 5d": 0.071, "Al 3p": 0.31}}, "ground_state": {"method": "r²SCAN", "program": "our DFT code", "energy_above_hull_meV_per_atom": 48, "magnetic_order": "none"}, "notes_on_the_results": {"notes": ["Within 1.5 eV of the Fermi level the density of states, per eV and atom and averaged over about 0.1 eV, is highest (0.50) at the lower end of that range. Within 1.5 eV of the Fermi level it is lowest (0.20) at the upper end of that range."]}, "run_times": {"this_property": ["Our DFT code, r²SCAN single point with density of states (13 atoms, 9×9×9 k-mesh, 17×17×17 k-mesh for the density of states): 77 s on 16 vCPUs (AMD EPYC)."]}}